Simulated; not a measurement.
{"formula": "BeSnAsP", "space_group": "I2_12_12_1", "property": "point defect", "of": {"defect": "Sn on Be's site"}, "method": {"name": "HSE06 supercell at one k-point, with the atoms held where r²SCAN left them after a search in PBEsol, and corrected for its size", "program": "VASP 6.6.1, with our DFT code for the band gap and the permittivities, and pydefect 0.10.1 for the correction"}, "notes": ["Charges from +2 to 0 were calculated, in a supercell of 48 atoms whose images lie 10.3 Å apart. There, at one mean-value k-point, away from Γ, VASP relaxed eleven defect structures with PBEsol, and then, with r²SCAN, the best at each charge that the defect held. A relaxation stops, often at its first step in the second functional, once it is predicted to gain under 4 meV more in the first or 8 meV in the second, and that gain is counted. One that runs out of steps may have up to 50 meV left. The size correction (after Kumagai and Oba) uses a static permittivity of 12.4 to 12.6 by axis.", "Only the nearest neighbours are listed, so longer bonds may be left out."], "caution": "Some of these results are doubtful; see the notes after them.", "values": {"host_band_gap_eV": 1.38, "stable_charges": [2, 0], "further_charges_may_be_stable": true, "transition_levels": [{"charges": "+2/0", "above_valence_band_eV": 1.22, "below_conduction_band_eV": 0.16}]}, "structure": {"cell": {"a": 5.509, "b": 5.508, "c": 11.087}, "sites": [["Be", "4c", 0, 0.25, 0.1321], ["Sn", "4c", 0, 0.25, 0.6268], ["As", "4b", 0.25, 0.443, 0], ["P", "4a", 0.2026, 0, 0.25]], "relaxed_in": "r²SCAN", "starting_structure": "a calculated one from the Open Quantum Materials Database"}, "ground_state": {"method": "r²SCAN", "program": "our DFT code", "energy_above_hull_meV_per_atom": 8, "magnetic_order": "none"}, "notes_on_the_results": {"notes": ["VASP then ran HSE06 on two of the defect's structures and on the perfect cell, with the atoms held. Those are the states that were stable in r²SCAN or might become so, and the hybrid hasn't tested any other charge. The valence-band top is the perfect cell's highest level, moved by r²SCAN's step from its k-point to the true top, and the gap of 1.4 eV is HSE06's by our DFT code. These values leave out spin–orbit coupling, which narrows the ground state's gap by 0.04 eV.", "As the Fermi level rises through the gap, the defect's charge goes from +2 to 0. (+2/0) lies 1.22 eV above the valence-band top and 0.16 eV below the conduction-band bottom. It takes more than one electron at once, but there the charge +1 lies 0.04 eV higher by a hydrogen-like estimate, so near that a negative U isn't shown. No negative state was found to be stable in the gap.", "Counting from the valence-band top, the study from r²SCAN's energies, in the same gap, has (+2/0) at 1.17 eV.", "At a charge of +2, it has 2 P at 2.49 Å and 2 As at 2.55 Å, where Be had 2 P at 2.20 Å and 2 As at 2.27 Å. At a charge of 0, it has 2 P at 2.52 to 2.55 Å and 2 As at 2.64 to 2.94 Å, where Be had 2 P at 2.20 Å and 2 As at 2.27 Å, and lies 0.8 Å off the site.", "No run was made at a negative charge, since the search stops where PBEsol shows no level of the defect's own for more electrons, so such a state isn't ruled out.", "The remaining notes are on the crystal's structure and ground state.", "At its size, the gap in r²SCAN is typically 20 to 40% too narrow, by our tests, and can be under half the real one."], "on_the_method": {"known_error": "This sort of defect wasn't checked systematically, but donors' levels deeper than 0.1 eV were 0.3 eV from measured ones on average, and anion vacancies' 0.5 eV."}}, "run_times": {"this_property": ["Our DFT code, r²SCAN single point (8 atoms, 48 k-points): 8 s on 4 vCPUs (AMD EPYC).", "Our DFT code, HSE06 single point with band energies (8 atoms, 5×5×5 k-mesh, bands at 4 k-points): 99 s on 16 vCPUs (AMD EPYC).", "Our DFT code, r²SCAN single point with band energies (8 atoms, 128 k-points, bands at 4 k-points): 10 s on 4 vCPUs (AMD EPYC).", "Our DFT code, r²SCAN DFPT Γ-point phonons, permittivity and Born charges with their ground state (8 atoms, 128 k-points, 432-point k-mesh for the density and further k-points of its own for the field's response): 3.2 min on 16 vCPUs (AMD EPYC).", "pydefect, finite-size charge corrections, 8 runs: 2 to 3 s each on 4 vCPUs, summing to 18 s.", "Its runs, timed or not, include those on the perfect crystal, and the semilocal search for the defect's structures."]}}